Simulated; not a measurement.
{"formula": "ScAuSi", "space_group": "P-6m2", "property": "a calculation that gave no result", "of": {"calculation": "a search for hops in a learned potential", "settings": {"ion": "Au", "by": "vacancy"}}, "method": {"name": "a search for hops in a learned potential, for the crystal as relaxed in r²SCAN", "program": "UPET 0.3.1, and the DFT code"}, "structure": {"cell": {"a": 4.222, "c": 6.87}, "sites": [["Sc", "1a", 0, 0, 0], ["Sc", "1b", 0, 0, 0.5], ["Au", "2h", "1/3", "2/3", 0.2146], ["Si", "2i", "2/3", "1/3", 0.296]], "relaxed_in": "r²SCAN", "starting_structure": "a measured one from the Crystallography Open Database"}, "ground_state": {"method": "r²SCAN", "program": "dft", "energy_above_hull_meV_per_atom": 0, "magnetic_order": "none"}, "notes_on_the_results": {"notes": ["No barrier is given for Au by vacancies, since the lowest path that was found between Au's own sites needs a hop of 3.92 Å, while Si's lie 2.50 Å from them, so that a cycle of jumps through those, which isn't tried, may be lower. So DFT had no sound path to calculate. The search ran in the learned potential PET-MAD, in a supercell of 54 atoms that repeats every 10.0 Å, with the crystal's lattice held. The vacancy and its saddles were then relaxed again in a cell of 216 atoms (16.2 Å), whose energies are given. Energies are counted from the vacancy's lowest form. The lowest hops are one of 3.92 Å along c, with its saddle at 1.61 eV in the smaller cell; one of 2.95 Å along c, at 2.14 eV; one of 5.15 Å, at 2.79 eV; one of 4.22 Å along a, at 2.94 eV. A saddle that is given only for the smaller cell couldn't be followed into the larger. Of 5 candidate hops, 4 were followed to a saddle. As the potential relaxes them, without DFT, the hops that it followed to a saddle cross the crystal along c at 2.14 eV, which fails a check and may be far off. That figure doesn't count as a value. Every barrier, place, length and energy here, but the perfect crystal's, comes from structures that the learned potential relaxed and DFT didn't. Within one search, any second potential only recalculates the energies, with no atom moved, and its figures aren't given here.", "The remaining notes are on the crystal's structure and ground state.", "Spin–orbit coupling takes the ground state's density of states at the Fermi level from 0.12 to 0.15 per eV per atom."]}, "run_times": {"this_calculation": ["The learned potential PET-MAD, relaxations and nudged elastic bands for a vacancy's hops, then single points of the smaller cell in PET-OMat (53 atoms, at least 4 paths, minima and saddles relaxed again with 215 atoms): 9.0 min on 16 vCPUs (AMD EPYC)."]}}